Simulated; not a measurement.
{"formula": "CsRb2Al3F12", "space_group": "R-3m", "property": "relaxed structure and formation energy", "method": {"name": "r²SCAN", "program": "dft", "known_error": "On oxides and halides in our tests, it missed measured formation enthalpies by 0.07 eV per atom and volumes by 1% on average. Its competing phases and elements may have used any of our builds. Put on one zero, their energies agreed within 0.13 meV per atom in nine of ten, but about one magnetic run in fifty ended in another state."}, "notes": ["A learned potential took the relaxation's first steps, and DFT finished it. No distortion of lower symmetry was looked for, except any that an order of spins or orbitals brings, so the crystal may be unstable against one.", "The hull is built from a list of measured and predicted phases of these elements, in the same method. Most of those were relaxed by a learned potential and then loosely by DFT, which in a few left the potential's cell as it was.", "A label such as F1 counts that element's sites, in the structure's order.", "The formation energy is relative to bcc Cs, bcc Rb, fcc Al and F₂ molecules.", "Our list of phases has no other structure of this formula, so none was compared.", "The gap of a halide in r²SCAN is typically 25 to 35% too narrow, by our tests."], "structure": {"cell": {"a": 7.066, "c": 18.936}, "sites": [["Cs", "3a", 0, 0, 0], ["Rb", "6c", 0, 0, 0.3766], ["Al", "9d", 0.5, 0, 0.5], ["F", "18h", 0.1252, 0.8748, 0.1509], ["F", "18h", 0.1361, 0.8639, 0.7434]], "relaxed_in": "r²SCAN", "before_relaxation": {"source": "a calculated one from the Alexandria database", "space_group": "R-3m", "cell": {"a": 7.187, "c": 19.206}, "sites": [["Cs", "3a", 0, 0, 0], ["Rb", "6c", 0, 0, 0.3748], ["Al", "9d", 0.5, 0, 0.5], ["F", "18h", 0.1249, 0.8751, 0.1519], ["F", "18h", 0.1384, 0.8616, 0.7433]]}}, "values": {"formation_energy_eV_per_atom": -3.612, "energy_above_hull_meV_per_atom": 42, "cohesive_energy_eV_per_atom": 4.92, "band_gap_eV": 7.38, "gap_is_direct": false, "least_direct_gap_eV": 7.39, "density_g_per_cm3": 3.73, "volume_Å3_per_atom": 15.16, "magnetic_order": "none", "dimensions_of_bonding": 3, "is_polar": false, "nearest_neighbours_Å": {"Al–F": 1.74, "Cs–F": 2.82, "Rb–F": 2.82}, "neighbours": {"Cs": "12 F (6 at 2.82 and 6 at 3.24 Å)", "Rb": "15 F (3 at 2.82 and 12 at 3.26 to 3.67 Å)", "Al": "6 F (2 at 1.74 and 4 at 1.86 Å) [AlF₆ octahedron]", "F1": "2 Al at 1.86 Å (143° apart), 1 Cs at 3.24 Å and 1 Rb at 3.26 Å", "F2": "1 Al at 1.74 Å, 3 Rb (1 at 2.82 and 2 at 3.61 Å) and 1 Cs at 2.82 Å"}, "shortest_distances_of_other_pairs_Å": {"Al–Al": 3.53, "Cs–Al": 3.76}, "lowest_mixture_of_other_formulas": [{"formula": "RbAlF4", "space_group": "Pmmn", "share_of_atoms": 0.667, "formation_energy_eV_per_atom": -3.654, "structure_is_from": "the Materials Project"}, {"formula": "CsAlF4", "space_group": "P-62m", "share_of_atoms": 0.333, "formation_energy_eV_per_atom": -3.653, "structure_is_from": "the Materials Project"}], "energy_above_that_mixture_meV_per_atom": 42}, "notes_on_the_results": {"notes": ["Through its 6 F, Al shares corners with 4 Al (Al–F–Al 143°). That count leaves out Cs and Rb.", "No moments survive from a start with parallel spins.", "The band gap is indirect, from a point near k = (0.33, 0, 0.67) to Γ. The least direct gap lies at Γ. Here k is in the reciprocal axes of the conventional cell."]}, "run_times": {"relaxation_and_ground_state": ["The learned potential PET-MAD, first guess at the structure, which DFT may not use (18 atoms): 9 s on 4 vCPUs (AMD EPYC).", "r²SCAN single point, 2 runs (18 atoms): 15 s (162 k-points) and 18 s (50 k-points, spin-polarised) on 4 vCPUs (Intel Xeon).", "r²SCAN relaxation (18 atoms, 50 k-points, 5 steps): 9 s on 4 vCPUs (AMD EPYC).", "r²SCAN single point with band energies, 2 runs (18 atoms, 50 k-points): 15 s (bands at 14 k-points) and 17 s (bands at 33 k-points) on 4 vCPUs (Intel Xeon).", "Together these used 5.5 vCPU-minutes."]}}